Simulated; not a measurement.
{"formula": "Y2NiSi", "space_group": "Amm2", "property": "plasma frequency and Fermi velocity", "method": {"name": "r²SCAN", "program": "The DFT code and BoltzTraP2 26.3.1", "known_error": "In our tests on 28 metals, its plasma frequencies missed the measured ones by 13% in the median and were mostly too high, most of all in the magnets Fe and FeSn, at 1.7 and 2.6 times the measured."}, "notes": ["BoltzTraP2 interpolated the bands from 396 irreducible k-points. The sums over the Fermi surface are at 300 K, without spin–orbit coupling. The plasma frequency is Drude's, unscreened. All electrons are taken to have one mean free path λ, which isn't calculated. Correlations that make electrons heavier are left out."], "values": {"plasma_frequency_eV": 2.35, "rms_fermi_velocity_1e5_m_per_s": 2.49, "resistivity_times_mean_free_path_1e-16_ohm_m2": 24.8, "lowest_plasma_frequency_eV": 1.3, "highest_plasma_frequency_eV": 2.78, "resistivity_times_mean_free_path_along_best_axis_1e-16_ohm_m2": 19.1, "resistivity_times_mean_free_path_along_worst_axis_1e-16_ohm_m2": 60.5}, "structure": {"cell": {"a": 4.041, "b": 3.984, "c": 10.626}, "sites": [["Y", "2a", 0, 0, 0], ["Y", "2b", 0.5, 0, 0.2781], ["Ni", "2a", 0, 0, 0.7031], ["Si", "2b", 0.5, 0, 0.5722]], "relaxed_in": "r²SCAN", "starting_structure": "a calculated one from the Alexandria database"}, "ground_state": {"method": "r²SCAN", "program": "dft", "energy_above_hull_meV_per_atom": 44, "magnetic_order": "none"}, "notes_on_the_results": {"notes": ["The plasma frequency is 2.78 eV along b, 2.66 along a and 1.30 along c, with a root mean square of 2.35. On their own k-mesh, these sums have 0.73 states per eV and atom at the Fermi level.", "The resistivity times λ is 19.1 × 10⁻¹⁶ Ω m² along b, 19.2 along a and 60.5 along c, with a harmonic mean of 24.8.", "The remaining notes are on the crystal's structure and ground state.", "Another structure of this formula, one from Alexandria in space group P2_1/m, lies 11 meV per atom below the crystal."]}, "run_times": {"this_property": ["r²SCAN single point with band energies, 3 runs (4 atoms, 560 k-points): from 19 s (bands at 156 k-points) to 27 s (bands at 320 k-points) on 4 vCPUs (Intel Xeon), summing to 67 s.", "BoltzTraP2, band interpolation and Boltzmann transport, 2 runs (4 atoms, 5 bands): 3 s (156 irreducible k-points) and 3 s (396 irreducible k-points) on 4 vCPUs (Intel Xeon).", "Together these used 4.9 vCPU-minutes."]}}